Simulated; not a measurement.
{"series": "Cu on Al's site in Al2O3, at each charge, as a scatterer of heat", "what_changes": "the charge", "about": "These values are gathered from the members' own records, and the series may have further members that aren't given here. A pair of members is compared in the methods that have both. The methods disagree on it if two put it in opposite orders, each by more than any stated margin, and it's otherwise too close to tell if one is within that margin. Signs are counted likewise. A percentage is null where the mean size is within the margin. Agreement between methods doesn't show that they're right.", "quantities": [{"quantity": "the thermal resistivity that 1e20 defects per cm³ add at 300 K, in m K/kW", "methods_and_checks": ["Each value is from VASP's force constants in that method, our T-matrix for one defect, and phono3py's Boltzmann equation, with our own sum over the three lowest branches. HSE06 and PBEsol take part of their force constants from r²SCAN, so the three aren't independent. Scattering by free carriers is left out, and for dopants that give them the measured added resistivity is typically four times r²SCAN's. For other impurities r²SCAN's is typically off by a factor of 1.6, either way. Both missed our pass mark of 1.5. Defects nearly always lower the conductivity, so the tally of signs says little here."], "members": [{"member": "a charge of 0", "r²SCAN": 3.57, "HSE06": 3.24, "PBEsol": 3.94}, {"member": "a charge of −2", "note": "In r²SCAN the guest has moved 0.5 Å off the site of the Al that it replaces, so it isn't a plain substitution.", "r²SCAN": 10.1, "HSE06": 10.0, "PBEsol": 10.7}], "agreement": {"all methods": {"on_each_member's_sign": {"agree": 2, "disagree": 0}, "on_each_pair's_order": {"agree": 1, "disagree": 0}}, "HSE06 against r²SCAN": {"on_each_member's_sign": {"agree": 2, "disagree": 0}, "on_each_pair's_order": {"agree": 1, "disagree": 0}, "mean_difference": -0.215, "mean_absolute_difference_as_percent_of_the_mean_size": 3.1, "mean_absolute_difference_in_changes_between_members_as_percent_of_their_mean_size": 3.5}, "PBEsol against r²SCAN": {"on_each_member's_sign": {"agree": 2, "disagree": 0}, "on_each_pair's_order": {"agree": 1, "disagree": 0}, "mean_difference": 0.485, "mean_absolute_difference_as_percent_of_the_mean_size": 7.1, "mean_absolute_difference_in_changes_between_members_as_percent_of_their_mean_size": 3.5}}}, {"quantity": "the fall in the conductivity, as a mean over directions, at 300 K with 1e20 defects per cm³, in per cent", "methods_and_checks": ["Each value is from VASP's force constants in that method, our T-matrix for one defect, and phono3py's Boltzmann equation, with our own sum over the three lowest branches. HSE06 and PBEsol take part of their force constants from r²SCAN, so the three aren't independent. Scattering by free carriers is left out, and for dopants that give them the measured added resistivity is typically four times r²SCAN's. For other impurities r²SCAN's is typically off by a factor of 1.6, either way. Both missed our pass mark of 1.5. Defects nearly always lower the conductivity, so the tally of signs says little here."], "members": [{"member": "a charge of 0", "r²SCAN": 12.2, "HSE06": 10.6, "PBEsol": 12.4}, {"member": "a charge of −2", "note": "In r²SCAN the guest has moved 0.5 Å off the site of the Al that it replaces, so it isn't a plain substitution.", "r²SCAN": 28.1, "HSE06": 26.8, "PBEsol": 27.8}], "agreement": {"margin": 1.0, "all methods": {"on_each_member's_sign": {"agree": 2, "disagree": 0}, "on_each_pair's_order": {"agree": 1, "disagree": 0}}, "HSE06 against r²SCAN": {"on_each_member's_sign": {"agree": 2, "disagree": 0}, "on_each_pair's_order": {"agree": 1, "disagree": 0}, "mean_difference": -1.45, "mean_absolute_difference_as_percent_of_the_mean_size": 7.2, "mean_absolute_difference_in_changes_between_members_as_percent_of_their_mean_size": 1.9}, "PBEsol against r²SCAN": {"on_each_member's_sign": {"agree": 2, "disagree": 0}, "on_each_pair's_order": {"agree": 1, "disagree": 0}, "mean_difference": -0.05, "mean_absolute_difference_as_percent_of_the_mean_size": 1.2, "mean_absolute_difference_in_changes_between_members_as_percent_of_their_mean_size": 3.1}}}, {"quantity": "the guest's mean stiffness against being moved alone, as a change in per cent from that of the atom that it replaces", "methods_and_checks": ["Each value is from VASP's force constants in that method, our T-matrix for one defect, and phono3py's Boltzmann equation, with our own sum over the three lowest branches. HSE06 and PBEsol take part of their force constants from r²SCAN, so the three aren't independent. Scattering by free carriers is left out, and for dopants that give them the measured added resistivity is typically four times r²SCAN's. For other impurities r²SCAN's is typically off by a factor of 1.6, either way. Both missed our pass mark of 1.5."], "members": [{"member": "a charge of 0", "r²SCAN": 1.0, "HSE06": 8.0, "PBEsol": -3.0}, {"member": "a charge of −2", "note": "In r²SCAN the guest has moved 0.5 Å off the site of the Al that it replaces, so it isn't a plain substitution.", "r²SCAN": -57.0, "HSE06": -56.0, "PBEsol": -57.0}], "agreement": {"margin": 2.0, "all methods": {"on_each_member's_sign": {"agree": 1, "disagree": 1}, "on_each_pair's_order": {"agree": 1, "disagree": 0}}, "HSE06 against r²SCAN": {"on_each_member's_sign": {"agree": 1, "disagree": 0, "too_close_to_tell": 1}, "on_each_pair's_order": {"agree": 1, "disagree": 0}, "mean_difference": 4.0, "mean_absolute_difference_as_percent_of_the_mean_size": 13.8, "mean_absolute_difference_in_changes_between_members_as_percent_of_their_mean_size": 10.3}, "PBEsol against r²SCAN": {"on_each_member's_sign": {"agree": 1, "disagree": 0, "too_close_to_tell": 1}, "on_each_pair's_order": {"agree": 1, "disagree": 0}, "mean_difference": -2.0, "mean_absolute_difference_as_percent_of_the_mean_size": 6.9, "mean_absolute_difference_in_changes_between_members_as_percent_of_their_mean_size": 6.9}}}]}